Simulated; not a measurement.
{"formula": "CaAgAs", "space_group": "P-62m", "property": "orbital make-up of the electronic states", "method": {"name": "r²SCAN, with Löwdin's projections of the states", "program": "our DFT code", "known_error": "In our tests on 61 crystals, our DFT code and VASP agreed within 0.05 eV on a centre and 1 point on a share nine times in ten, but another choice of orbitals often changes a share by 10 to 60% of itself, and typically moves a centre by 0.1 eV, or by 0.3 for an early metal's d and 0.7 for a metal's p."}, "notes": ["Our DFT code projects the states on free atoms' orbitals, made orthogonal by Löwdin's method, and our own script averages over energy, so counts and shares are approximate.", "A shell's centre is the mean energy of the middle 80% of its filled states, over all its element's atoms, and its marks are the means around their 10% and 90% points. Its count includes its share of the bonds, so a formally empty shell has one too.", "Energies are from the Fermi level, and states are counted down to −12 eV, or −17 for As 4s and As 4p. A shell may have gaps between its marks, so its centre is a mean and needn't be a level. Weight in a distant band can pull a mark far out, and the centre too.", "Densities of states are of both spins, and are converged to about 5%, except beside narrow peaks and in dips. Those at the Fermi level are averaged over about 0.1 eV, so beside a steep edge they take in its tail.", "The rest of the states lies in shells that aren't named, such as most elements' outer s, or in no orbital, as between the atoms. Most metals' empty p shells aren't projected on, so their neighbours' counts and shares take in part of that weight.", "The empty d shell of Ca is projected on for the shares, and not for the counts.", "The d shell of Ca is wide enough to take in part of the neighbours' states, so its weight at the Fermi level can be too high."], "caution": "The crystal's structure or ground state is in some doubt; see the notes after the results.", "values": {"filled_shells": {"Ag 4d": {"electrons_per_atom": 9.9, "centre_eV": -5.24, "lower_mark_eV": -5.9, "upper_mark_eV": -4.0}, "As 4s": {"electrons_per_atom": 1.8, "centre_eV": -11.3, "lower_mark_eV": -11.7, "upper_mark_eV": -7.6}, "As 4p": {"electrons_per_atom": 4.7, "centre_eV": -2.96, "lower_mark_eV": -5.7, "upper_mark_eV": -1.3}}, "states_at_the_fermi_level_per_eV_per_atom": 0.003, "mean_states_per_eV_per_atom_in_ranges_from_the_fermi_level": {"−1.5 to 0 eV": 0.19, "−0.3 to 0 eV": 0.008, "0 to 0.3 eV": 0.005, "0 to 1.5 eV": 0.23}, "shares_at_the_fermi_level_percent": {"As 4p": 54, "Ca 3d": 12, "Ag 4d": 11, "As 4s": 8, "the rest": 14}, "states_at_the_fermi_level_per_eV_per_atom_of_its_element": {"Ca 3d": 0.001, "Ag 4d": 0.001, "As 4s": 0.001, "As 4p": 0.005}}, "structure": {"cell": {"a": 7.204, "c": 4.28}, "sites": [["Ca", "3f", 0.4129, 0, 0], ["Ag", "3g", 0.7498, 0, 0.5], ["As", "1a", 0, 0, 0], ["As", "2d", "1/3", "2/3", 0.5]], "relaxed_in": "r²SCAN", "starting_structure": "a measured one from the Crystallography Open Database"}, "ground_state": {"method": "r²SCAN", "program": "our DFT code", "energy_above_hull_meV_per_atom": 0, "magnetic_order": "none"}, "notes_on_the_results": {"notes": ["Within 1.5 eV of the Fermi level the density of states, per eV and atom and averaged over about 0.1 eV, is highest (0.82) at the upper end of that range. Within 1.5 eV of the Fermi level it is lowest (0.003) at +0.05 eV.", "The remaining notes are on the crystal's structure and ground state.", "The ground state's bands, in r²SCAN, touch or overlap only slightly, and that functional can close a real gap."]}, "run_times": {"this_property": ["Our DFT code, r²SCAN single point with density of states, 2 runs (9 atoms, 175 k-points, 1,815-point k-mesh for the density of states): 94 to 95 s each on 4 vCPUs (AMD EPYC).", "Of these, the runs added for the analysis of the shells used 6.3 vCPU-minutes.", "Of these, the runs added for the analysis of the Fermi level used 6.3 vCPU-minutes."]}}